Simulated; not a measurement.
{"formula": "Y2NiRhO6", "space_group": "P2_1/c", "property": "band gap", "method": {"name": "HSE06, without phonons or spin–orbit coupling", "program": "dft", "known_error": "In our tests on 44 magnetic insulators of 3d metals, HSE06 missed the measured gap, mostly an edge of absorption, by 0.7 eV on average, and was usually too wide."}, "notes": ["The least direct gap is taken within one spin.", "HSE06's band edges were sought on its k-mesh, at points where the ground state's bands lie at or near their edges, and where its own levels pointed to a narrower gap. So a place that symmetry doesn't fix is usually taken from those bands, and is only rough.", "An atomic sphere holds only a third to three quarters of a 4d or 5d ion's spin.", "Coordinates of k are in the reciprocal axes of the conventional cell.", "The remaining notes are on the crystal's structure and ground state.", "r²SCAN+U can choose the wrong magnetic order, or give one to a crystal that really has none."], "caution": "Some of these results are doubtful; see the notes after them.", "structure": {"cell": {"a": 5.267, "b": 5.665, "c": 9.142, "beta": 124.45}, "sites": [["Y", "4e", 0.2217, 0.0787, 0.7476], ["Ni", "2a", 0, 0, 0], ["Rh", "2d", 0.5, 0, 0.5], ["O", "4e", 0.1252, 0.1923, 0.4406], ["O", "4e", 0.2603, 0.7, 0.4396], ["O", "4e", 0.3729, 0.0414, 0.2523]], "relaxed_in": "r²SCAN+U (U = 2.4 eV on Ni)", "starting_structure": "a calculated one from the Alexandria database"}, "values": {"band_gap_eV": 1.18, "gap_type": "indirect", "valence_top_at": "zone-boundary point k = (0.5, 0.5, −0.5)", "conduction_bottom_at": "zone-boundary point k = (0.5, 0, 0)", "least_direct_gap_eV": 1.42, "least_direct_gap_at": "near k = (0.5, 0.36, 0)", "sizes_of_the_largest_moments_within_atomic_spheres_μB": {"Ni": 1.66, "Rh": 0.52}}, "ground_state": {"method": "r²SCAN+U", "program": "dft", "energy_above_hull_meV_per_atom": 16, "band_gap_eV": 0.0, "magnetic_order": "ferrimagnetic", "kind_of_order_is_decided_in_this_method": false}, "notes_on_the_results": {"notes": ["Both edges belong to the majority spin.", "HSE06 can hold up moments and open a false gap in a compound of a 4d or 5d metal that is really a metal, as many ruthenates and molybdates are.", "The structure was relaxed as a metal's, since r²SCAN+U leaves it no gap.", "The remaining notes are on the crystal's structure and ground state.", "The magnetic order is undecided, since the lowest states are too close to rank with confidence.", "Against the structure on which the magnetic orders were first compared, the lowest one's relaxation strains the crystal by up to 1.4% and shifts atoms by up to 0.04 Å.", "The crystal comes out as a metal with its U, which suits insulators: a U favours moments, and an order of charges or orbitals that would open a gap can be missed.", "The ground state leaves out spin–orbit coupling, which is strong on Rh, and can change or remove the moments, and with them the order and any gap."]}, "run_times": {"this_property": ["HSE06 single point with band energies, 2 runs (20 atoms, 80 k-points, spin-polarised): 2.4 min (bands at 7 k-points) and 3.0 min (bands at 16 k-points) on 16 vCPUs (AMD EPYC)."]}}